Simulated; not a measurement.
{"formula": "YHf4N6", "space_group": "Cmcm", "property": "plasma frequency and Fermi velocity", "method": {"name": "r²SCAN", "program": "The DFT code and BoltzTraP2 26.3.1", "known_error": "In our tests on 28 metals, its plasma frequencies missed the measured ones by 13% in the median and were mostly too high, most of all in the magnets Fe and FeSn, at 1.7 and 2.6 times the measured."}, "notes": ["BoltzTraP2 interpolated the bands from 170 irreducible k-points. The sums over the Fermi surface are at 300 K, without spin–orbit coupling. The plasma frequency is Drude's, unscreened. All electrons are taken to have one mean free path λ, which isn't calculated. Correlations that make electrons heavier are left out."], "structure": {"cell": {"a": 3.169, "b": 10.584, "c": 16.274}, "sites": [["Y", "4c", 0, 0.148, 0.25], ["Hf", "8f", 0, 0.1067, 0.638], ["Hf", "8f", 0, 0.3694, 0.548], ["N", "4a", 0, 0, 0], ["N", "4c", 0, 0.8088, 0.25], ["N", "8f", 0, 0.2709, 0.0815], ["N", "8f", 0, 0.466, 0.6588]], "relaxed_in": "r²SCAN", "starting_structure": "a calculated one from the Alexandria database"}, "values": {"plasma_frequency_eV": 3.05, "rms_fermi_velocity_1e5_m_per_s": 6.78, "resistivity_times_mean_free_path_1e-16_ohm_m2": 38.9, "lowest_plasma_frequency_eV": 1.68, "highest_plasma_frequency_eV": 4.63, "resistivity_times_mean_free_path_along_best_axis_1e-16_ohm_m2": 18.0, "resistivity_times_mean_free_path_along_worst_axis_1e-16_ohm_m2": 98.9}, "ground_state": {"method": "r²SCAN", "program": "dft", "energy_above_hull_meV_per_atom": 0, "magnetic_order": "none"}, "notes_on_the_results": {"notes": ["The plasma frequency is 4.63 eV along a, 1.90 along b and 1.68 along c, with a root mean square of 3.05. On their own k-mesh, these sums have 0.096 states per eV and atom at the Fermi level.", "The resistivity times λ is 18.0 × 10⁻¹⁶ Ω m² along a, 86.1 along c and 98.9 along b, with a harmonic mean of 38.9."]}, "run_times": {"this_property": ["r²SCAN single point with band energies, 3 runs (22 atoms, 160 k-points): from 18 s (bands at 72 k-points) to 40 s (bands at 320 k-points) on 16 vCPUs (AMD EPYC), summing to 93 s.", "BoltzTraP2, band interpolation and Boltzmann transport, 2 runs (22 atoms, 4 bands): 2 s (72 irreducible k-points) and 3 s (170 irreducible k-points) on 4 vCPUs (AMD EPYC).", "Together these used 25 vCPU-minutes."]}}